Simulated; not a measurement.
{"formula": "Li2MnFe(BO3)2", "space_group": "Cc", "property": "magnetic ground state among collinear orders", "method": {"name": "r²SCAN+U (U = 1.7 eV on Mn and 2.5 eV on Fe)", "program": "dft", "known_error": "On oxides and halides with a U in our tests, it told rightly whether a magnet has a net moment or is an antiferromagnet in 158 of 184, missed measured ordered moments by 0.3 μB on average, and gave an order to 10 of 11 that really have none. Its competing phases and elements may have used any of our builds. Put on one zero, their energies agreed within 0.13 meV per atom in nine of ten, but about one magnetic run in fifty ended in another state."}, "notes": ["The moments are spins alone, and a site's is that within a sphere whose radius is about 0.4 of its atom's shortest bond.", "A label such as O1 counts that element's sites, in the structure's order.", "In our tests on oxides, the gap in r²SCAN with a U missed measured ones by 0.5 eV on average, and was about as often too wide as too narrow."], "caution": "Some of these results are doubtful; see the notes after them.", "structure": {"cell": {"a": 5.184, "b": 8.931, "c": 10.244, "beta": 91.25}, "sites": [["Li", "4a", 0, 0.0049, 0], ["Li", "4a", 0.1759, 0.4888, 0.2472], ["Mn", "4a", 0.0037, 0.333, 0.5296], ["Fe", "4a", 0.1808, 0.1564, 0.2819], ["B", "4a", 0.0074, 0.3314, 0.0396], ["B", "4a", 0.1717, 0.1693, 0.7881], ["O", "4a", 0.0207, 0.0432, 0.8032], ["O", "4a", 0.0594, 0.3029, 0.7496], ["O", "4a", 0.1111, 0.1917, 0.0694], ["O", "4a", 0.1592, 0.4564, 0.0543], ["O", "4a", 0.2533, 0.1564, 0.4971], ["O", "4a", 0.4343, 0.1616, 0.815]], "relaxed_in": "r²SCAN+U (U = 1.7 eV on Mn and 2.5 eV on Fe)", "starting_structure": "a calculated one from the Materials Project"}, "values": {"magnetic_order": "antiferromagnetic", "kind_of_order_is_decided_in_this_method": true, "net_moment_μB_per_formula_unit": 0.0, "site_moments_μB": {"Mn": [4.12, -4.12], "Fe": [3.36, -3.36], "O1": [0.03, -0.03], "O2": [0.05, -0.05], "O3": [0.04, -0.04], "O5": [0.04, -0.04], "O6": [0.04, -0.04]}, "list_of_orders": [{"order": "the ground state's order (spins opposed in none of the Fe–Mn pairs at 3.11 Å, none at 3.14 Å and all at 4.17 Å)", "energy_meV_per_magnetic_atom": -3.3}, {"order": "spins opposed in none of the Fe–Mn pairs at 3.11 Å, all at 3.14 Å and none at 4.17 Å", "energy_meV_per_magnetic_atom": -1.3}, {"order": "parallel spins", "energy_meV_per_magnetic_atom": 0}, {"order": "spins opposed in none of the Fe–Mn pairs at 3.11 Å, all at 3.14 Å and half at 4.17 Å", "energy_meV_per_magnetic_atom": 0.2}, {"order": "spins opposed in all of the Fe–Mn pairs at 3.11 Å, none at 3.14 Å and all at 4.17 Å", "energy_meV_per_magnetic_atom": 2.0}, {"order": "Fe opposed to Mn (spins opposed in all of the Fe–Mn pairs at 3.11 Å, all at 3.14 Å and all at 4.17 Å)", "energy_meV_per_magnetic_atom": 5.7}]}, "ground_state": {"method": "r²SCAN+U", "program": "dft", "energy_above_hull_meV_per_atom": 2}, "notes_on_the_results": {"notes": ["By their coarse meshes of k-points, the list's energies can be several meV off.", "The lowest calculated mixture of competing phases rests on the fitted energy of Fe, with which that metal's compounds are usually off by 0.1 eV for each of its atoms, and seldom by over 0.3. Alloys and other metal-rich compounds of Fe are left out in r²SCAN+U, and one of them might lower the mixture.", "Spins are parallel out to 3.14 Å, and opposed in all of the Fe–Mn pairs at 4.17 Å and in none at 4.31 Å. The spins form alternating (101) layers, 2.3 Å apart.", "This is the lowest state found from 11 collinear starts. The list's distances and energies, per Mn or Fe atom, are from rougher runs with fewer k-points, on the structure relaxed from parallel spins. With the full k-points, and relaxed only where that promised a gain, this state lies 3.3 meV per Mn or Fe atom below parallel spins. Relaxing this order promised next to no gain, so its structure is the one to which the parallel start relaxed. The list leaves out further states, from +1.2 up.", "The electrons with a U may settle in several states, and this is the lowest that a search found in this cell."]}}